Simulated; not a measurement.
{"formula": "La4BiTeS2", "space_group": "Imma", "property": "optical response and colour of a metal", "method": {"name": "r²SCAN+rVV10", "program": "dft", "known_error": "In our tests on 21 metals, its reflectance near 633 nm missed the measured one by 4 percentage points in the median, but by 19 to 28 in copper, TiN and AuAl₂, and in an earlier test by 38 in VN."}, "notes": ["The spectrum is that of independent particles, without local fields or spin–orbit coupling. The free electrons' damping isn't calculated, but taken as 0.1 eV. The transitions between bands are smeared by 0.1 eV, and their lifetimes, which would smooth peaks and dips, are left out.", "A reflectance is a flat surface's at normal incidence, and the colour is that of its mirror reflection in daylight. They and ε are means over polarisations. The film is free-standing and has that mean ε, and the sunlight is AM1.5G. The sphere is far smaller than the wavelength, and a value for a range is a mean over photon energy. The dip is the lowest clear local minimum from 390 to 750 nm, and its place is only rough.", "r²SCAN+rVV10 misplaces the f levels of La, so the transitions from or to them are unreliable.", "The lowest plasmon is taken as the first energy at which ε₁ rises through zero with an ε₂ under 2, or under 5 if that zero is sharp. The strongest peak of energy loss can lie far higher. Over 8 eV ε₁ often grazes zero, so the plasmon can be many eV wide, and another zero could have counted. Its energy hasn't been tested against measurement."], "structure": {"cell": {"a": 8.736, "b": 8.817, "c": 12.419}, "sites": [["La", "8h", 0, 0.0231, 0.7395], ["La", "8i", 0.229, 0.25, 0.5116], ["Bi", "4a", 0, 0, 0], ["Te", "4c", 0.25, 0.25, 0.25], ["S", "4b", 0, 0, 0.5], ["S", "4d", 0.25, 0.25, 0.75]], "relaxed_in": "r²SCAN+rVV10", "starting_structure": "a calculated one from the Alexandria database"}, "values": {"unscreened_plasma_energy_of_free_electrons_eV": 2.52, "least_unscreened_plasma_energy_over_polarisations_eV": 2.35, "polarisation_of_plasmon_and_onset": "along a", "lowest_plasmon_eV": 10.76, "interband_onset_eV": null, "reflectance_percent": {"450 nm": 29, "550 nm": 26, "633 nm": 24, "650 nm": 23}, "permittivity_at_633_nm": {"ε1": 3.9, "ε2": 4.9}, "dip_in_reflectance": {"wavelength_nm": 660, "reflectance_percent": 23}, "interband_ε2": {"0.5 eV": 34, "0.75 eV": 16, "1 eV": 8.7, "1.25 eV": 6.1, "1.5 eV": 6.7, "2 eV": 4.9, "3 eV": 7.1, "5 eV": 7.4}, "colour_CIELAB": {"L*": 58, "a*": -2, "b*": -4, "C*": 5}, "sunlight_absorbed_by_an_opaque_piece_percent": 61, "daylight_through_a_10_nm_film_percent": 57, "width_of_hyperbolic_range_eV": 0.0, "absorption_of_a_small_sphere_in_water_um2_per_um3": {"400 to 700 nm": 14, "700 to 1350 nm": 16}, "mean_interband_ε2_from_800_to_2500_nm": 12}, "ground_state": {"method": "r²SCAN+rVV10", "program": "dft", "energy_above_hull_meV_per_atom": 45, "magnetic_order": "none"}, "notes_on_the_results": {"notes": ["The free electrons' plasma energy is 2.52 eV (2.8 along a, 2.3 along b and 2.4 along c). The plasmon is given for light polarised along a, where the crystal conducts best. That polarisation's ε₁ first rises through zero at 1.43 eV, but with an ε₂ of 5.6 that is too damped to count as a plasmon. The lowest zero that is sharp, or has little loss, is the plasmon at 10.76 eV.", "Up to 8 eV, the mean ε₂ of the transitions between bands has local peaks of 7.4 at 3.3 eV and 8.2 at 5.2 eV. For light polarised along a, the ε₂ of the transitions between bands is already over 1 at 0.3 eV, the lowest energy that is looked at, so no onset is given. A clear window, in which it stays under 1 just above the plasmon, is looked for only where the plasmon lies under 5 eV.", "At 633 nm, depending on the polarisation, it reflects 25% along a, 24% along b and 22% along c, a contrast of 2 points by the unrounded values.", "Between 0.5 and 5 eV, a small sphere of it in water absorbs with its most prominent peak at 1.24 eV, where its cross-section for each volume is 20 μm² per μm³ and ε is −2.8 + 5.4i for the polarisation that absorbs most. By 5 eV that cross-section has risen further, to 39. The sphere's plasmon needs ε₁ near −3.5 and a small ε₂.", "From 1.44 eV to 1.65 eV, ε₁ is negative for one polarisation and positive for another, and that is the widest of several such stretches. But to count as hyperbolic it has to be larger in size than ε₂ in both, and no such range is 0.05 eV wide. Within that stretch it comes nearest at 1.56 eV, where ε is 1.4 + 4.8i along a, −0.59 + 7.8i along b and 0.48 + 6.3i along c."]}, "run_times": {"this_property": ["r²SCAN+rVV10 single point with independent-particle optics (16 atoms, 5×5×5 k-mesh, 313 bands, k·p interpolation between the k-points): 96 s on 16 vCPUs (AMD EPYC)."]}}